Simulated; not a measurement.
{"formula": "RbAgFeCl5", "space_group": "C2/c", "property": "magnetic ground state among collinear orders", "method": {"name": "r²SCAN+U+rVV10 (U = 2.5 eV on Fe)", "program": "dft", "known_error": "On oxides and halides with a U in our tests, it told rightly whether a magnet has a net moment or is an antiferromagnet in 158 of 184, missed measured ordered moments by 0.3 μB on average, and gave an order to 10 of 11 that really have none. Its competing phases and elements may have used any of our builds. Put on one zero, their energies agreed within 0.13 meV per atom in nine of ten, but about one magnetic run in fifty ended in another state."}, "notes": ["The moments are spins alone, and a site's is that within a sphere whose radius is about 0.4 of its atom's shortest bond.", "A label such as Cl2 counts that element's sites, in the structure's order.", "In our tests on five chlorides and bromides, the gap in r²SCAN with a U was up to 1.5 eV too narrow."], "caution": "Some of these results are doubtful; see the notes after them.", "structure": {"cell": {"a": 9.058, "b": 12.377, "c": 8.706, "beta": 111.36}, "sites": [["Rb", "4e", 0, 0.3448, 0.25], ["Ag", "4a", 0, 0, 0], ["Fe", "4e", 0, 0.6771, 0.25], ["Cl", "4e", 0, 0.085, 0.25], ["Cl", "8f", 0.1249, 0.2197, 0.6296], ["Cl", "8f", 0.1655, 0.4257, 0.9467]], "relaxed_in": "r²SCAN+U+rVV10 (U = 2.5 eV on Fe)", "starting_structure": "a calculated one from the Alexandria database"}, "values": {"magnetic_order": "antiferromagnetic", "kind_of_order_is_decided_in_this_method": true, "net_moment_μB_per_formula_unit": 0.0, "site_moments_μB": {"Ag": [0.04, -0.04, 0.0], "Fe": [3.87, -3.87], "Cl2": [0.14, -0.14], "Cl3": [0.14, -0.14]}, "list_of_orders": [{"order": "the ground state's order (spins opposed in none of the Fe–Fe pairs at 5.32 Å and half at 6.18 Å)", "energy_meV_per_magnetic_atom": -2.4}, {"order": "spins opposed in half of the Fe–Fe pairs at 5.32 Å and none at 6.18 Å", "energy_meV_per_magnetic_atom": -1.3}, {"order": "spins opposed in all of the Fe–Fe pairs at 5.32 Å and all at 6.18 Å", "energy_meV_per_magnetic_atom": -1.2}, {"order": "spins opposed in all of the Fe–Fe pairs at 5.32 Å and none at 6.18 Å", "energy_meV_per_magnetic_atom": -0.9}, {"order": "parallel spins", "energy_meV_per_magnetic_atom": 0}]}, "ground_state": {"method": "r²SCAN+U+rVV10", "program": "dft", "energy_above_hull_meV_per_atom": 36}, "notes_on_the_results": {"notes": ["By their coarse meshes of k-points, the list's energies can be several meV off.", "Spins are parallel out to 5.32 Å, and opposed in half of the Fe–Fe pairs at 6.18 Å and in all at 7.55 Å. The spins form (1 1 −1) layers 0.9 to 5.4 Å apart, two up and two down.", "This is the lowest state found from ten collinear starts. The list's distances and energies, per Fe, are from rougher runs with fewer k-points, on the structure relaxed from parallel spins. With the full k-points, and relaxed only where that promised a gain, this state lies 2.4 meV per Fe below parallel spins. Relaxing this order promised next to no gain, so its structure is the one to which the parallel start relaxed. The list leaves out further states, from −0.7 up."]}}